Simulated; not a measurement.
{"formula": "Cs", "space_group": "Im-3m", "property": "the elastic constants, and the bulk, shear and Young's moduli", "method": {"name": "small strains, starting from the crystal as relaxed in r²SCAN", "program": "VASP 6.6.1", "run_in": "r²SCAN", "as_run": ["VASP strained the relaxed crystal, in r²SCAN."], "in_general": "The cell is strained slightly along each independent direction, its atoms are relaxed, and the elastic constants are read from the stresses, in the ground state's own method and magnetic order. The moduli are Hill's means for a dense polycrystal at 0 K. They say how a perfect crystal gives at first, and nothing of when it yields or breaks. Our DFT code, VASP or ABINIT gives the forces and stresses, and our own scripts fit the constants to them. Outside our DFT code they also relax the atoms, and they correct VASP's stress for its cutoff."}, "notes": ["VASP strained the relaxed crystal, in r²SCAN."], "caution": "Some of these results are doubtful; see the notes after them.", "values": {"bulk_modulus_in_GPa": 1.8, "shear_modulus_in_GPa": 0.7, "Young's_modulus_in_GPa": 1.8}, "structure": {"cell": {"a": 6.275}, "sites": [["Cs", "2a", 0, 0, 0]], "relaxed_in": "r²SCAN", "starting_structure": "a measured one from the Crystallography Open Database"}, "notes_on_the_results": {"notes": ["Elastic constants in GPa (atoms relaxed under strains of about 2%): C₁₁ = 2.2, C₁₂ = 1.7, C₄₄ = 1.2.", "A polycrystal, by Hill's mean: bulk modulus 1.8 GPa, shear modulus 0.7 GPa, Young's modulus 1.8 GPa, Poisson's ratio 0.34. The crystal is so anisotropic that the mean is only a rough guide, since Reuss's and Voigt's bounds put the shear modulus between 0.5 and 0.8 GPa."]}, "run_times": {"this_calculation": ["The learned potential PET-OMat, finite-difference Hessian to precondition DFT's relaxation, 2 runs (1 atom): 1 s each on 4 vCPUs (AMD EPYC).", "VASP, r²SCAN relaxation in a fixed cell for the elastic constants, 2 runs (1 atom, 15×15×15 k-mesh, 1 step): 4.6 to 7.1 min each on 4 vCPUs (AMD EPYC).", "Together these used 47 vCPU-minutes."]}}